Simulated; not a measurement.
{"step": "cyclo[C(CH3)(NCH3)N(CH3)Si]* → SiC(CH3)(NCH3)2*", "face": "Ir(111)", "about": "Part of a network of reactions for the thermal atomic layer deposition of Ir on itself. The slab was cut from the crystal at rev-vdW-DF2's lattice (a = 3.859 Å), and is 11.1 Å thick, with its lowest 67% of atoms held. In rev-vdW-DF2's tests of this slab with Cl, CO and an adatom, a finer k-mesh than the energies' moved an energy of adsorption by up to 0.02 eV (1.0%), a wider cell (where the site was the same) by 0.05 eV (2.3%), and more held layers by 0.06 eV (2.9%), where the percentages are of those energies' mean size.", "method": "Plane-wave PAW DFT in our DFT code. rev-vdW-DF2 made the structures and vibrations, from starts that learned potentials proposed, and r²SCAN+rVV10, optB88-vdW and RPBE are single points on those structures. optB88-vdW is close kin to rev-vdW-DF2, so their agreement shows little, and RPBE has no dispersion, so it binds large fragments too weakly. A star marks what is adsorbed. Each fragment is alone in its cell on a clean face, where a film that grows is crowded and rough. Energies are electronic, with no zero-point energy unless they say so. The slab is Ir96, with its lowest 64 atoms held, in a cell of 1.03 nm² by 30 Å, with a dipole correction. Its k-mesh is 2×2 shifted for structures and 3×3 shifted for energies, which are extrapolated from a Gaussian smearing of 0.2 eV. Each energy had a search for lower electronic states. rev-vdW-DF2's also tested for a magnet, and the other methods have spin only where it found one. Wavenumbers are with the slab held still, so by the reduced mass the stretch of a bond to one of its atoms is too low, by up to about half where that atom is much the lighter. Reactants and products are each at their lowest found, and apart, from runs that aren't among those timed here. Atoms count as bonded within 1.22 times the sum of their covalent radii plus 0.1 Å, and hollows of different stacking aren't told apart.", "search": "The learned potential PET-MAD began 36 scans and 80 guesses with the bonds half made, and refined the lowest, which it also tried at 24 other places. Another learned potential climbed from 32 copies of the lowest tops. DFT tried 1 of the lowest paths, and a lower one may exist. Moves between sites and conformers are taken to be faster than the step. One calculator jumped between all these structures, which is the likely cause of any warning on its trajectory's energy.", "known_errors": ["Against 15 barriers of small molecules on Ru, Rh, Ir and NiAl, derived from measurements (three are those of functionals that match molecular beams, one of them RPBE), the mean absolute error was 0.41 eV (46% of the mean size) in rev-vdW-DF2, 0.50 (55%) in r²SCAN+rVV10, 0.35 (39%) in optB88-vdW and 0.16 (18%) in RPBE. On average rev-vdW-DF2 put the 7 from the gas 0.56 eV (77%) too low, the 5 splittings on the surface 0.29 eV (31%) too low and the 3 recombinations 0.28 eV (22%) too high. In rev-vdW-DF2, 29 differences between them of over 0.2 eV (0.87 on average) were 58% off, and 86% had the right sign. So rev-vdW-DF2 missed our pass mark (0.2 eV and 25%, with differences under 50% off and 85% right in sign). RPBE met it. Trends between faces are barely tested. No measured case had a halogen, a precursor or a large ligand, or was on Mo or a silicide.", "A random 162 steps were searched again on PET-MAD alone, about three times as hard and from another seed. In rev-vdW-DF2 its top was over 0.1 eV lower (about 14% of a typical barrier) in 24, and that much higher in 11. Only 10 of the lower ones were converged saddles that lead to the products, and those were at most 0.5 eV lower.", "As a test of the program alone, VASP made r²SCAN+rVV10 single points on the same structures for 1099 steps of smaller fragments without spin. Its barriers differed from our DFT code's by a mean 0.004 eV (0.6% of their mean size), and by at most 0.03."], "outcome": "On the lowest proposed path DFT couldn't converge this step's saddle, so the barrier is only an estimate, which may be too high or too low. The top is no stationary point: DFT relaxed it with its reacting coordinates held where PET-MAD's path was highest, and with springs on any other bond within the adsorbate that was about to part. ", "reaction_energy_eV": {"rev-vdW-DF2": 2.24, "r²SCAN+rVV10": 2.44, "optB88-vdW": 2.22, "RPBE": 2.39, "range": "0.22 eV, 9% of their mean size (0.22 eV without RPBE)", "signs": "agree"}, "in_rev-vdW-DF2": {"apart": {"cyclo[C(CH3)(NCH3)N(CH3)Si]*": "N to 2 Ir; C to 1 Ir; Si to 3 Ir", "SiC(CH3)(NCH3)2*": "N to 2 Ir (×2); Si to 3 Ir"}, "at_the_top": {"bonds_to_the_slab_Å": {"N5–Ir(s)": [2.06, 2.19], "C6–Ir(s)": [2.12], "Si11–Ir(s)": [2.29, 2.4, 2.43], "N12–Ir(s)": [2.12]}, "own_bonds_Å": {"C1–N5": 1.48, "N5–C6": 1.52, "C6–C7": 1.55, "C6–Si11": 2.33, "C6–N12": 1.47, "Si11–N12": 2.37, "N12–C13": 1.46}, "bader_charge_e": 0.5, "bader_charges_e": {"C1": 0.3, "N5": -0.87, "C6": 0.38, "C7": -0.01, "Si11": 1.15, "N12": -0.97, "C13": 0.33}, "work_function_eV": {"clean": 5.75, "with_it": 4.29}, "d_band_centre_of_the_bonded_atoms_when_clean_eV": -2.13, "largest_move_of_a_slab_atom_Å": 0.27, "structure_Å": "C1 0.00 0.00 2.81; H2 0.84 -0.58 2.40; H3 0.41 0.82 3.41; H4 -0.61 -0.67 3.44; N5 -0.80 0.52 1.68; C6 -2.14 1.16 2.01; C7 -1.85 2.10 3.21; H8 -2.67 2.79 3.46; H9 -0.98 2.72 2.95; H10 -1.63 1.52 4.12; Si11 -4.09 2.40 1.73; N12 -3.26 0.22 2.14; C13 -3.45 -0.59 3.33; H14 -3.22 -0.02 4.24; H15 -4.51 -0.90 3.37; H16 -2.83 -1.50 3.29; Ir(s) -1.11 -0.64 0.01; Ir(s) 0.18 1.71 0.13; Ir(s) -2.50 1.81 0.02; Ir(s) -5.41 1.73 -0.02; Ir(s) -3.93 4.17 0.07; Ir(s) -3.85 -0.56 0.25"}}, "notes": ["Past the top further bonds part, to give Me-amd* + Si*, so the path doesn't end at the equation's products, and any backward rate follows only from detailed balance. ", "In rev-vdW-DF2, r²SCAN+rVV10, optB88-vdW, RPBE the top lies below the reactants or the products, so the barrier is only the rise to the higher of those."], "run_times": ["a search for a fragment's poses with the learned potential PET-MAD (112 atoms): 1,389 s on 16 vCPUs (Intel Xeon).", "a search for a step's saddles with the learned potential PET-MAD (112 atoms): 4,419 s on 16 vCPUs (Intel Xeon).", "rev-vdW-DF2 search for a saddle and its ends in our DFT code, with the learned potential PET-MAD choosing the steps (112 atoms): 3,940 s on 16 vCPUs (Intel Xeon).", "rev-vdW-DF2 relaxation of a slab in our DFT code (96 atoms): 58 s on 16 vCPUs (AMD EPYC).", "rev-vdW-DF2 single point on a slab in our DFT code, with a search for lower electronic states, 3 runs (96 to 112 atoms): 37 to 937 s each on 16 vCPUs (AMD EPYC, Intel Xeon).", "r²SCAN+rVV10 single point on a slab in our DFT code, with a search for lower electronic states, 2 runs (96 to 112 atoms): 276 to 326 s each on 16 vCPUs (AMD EPYC).", "optB88-vdW single point on a slab in our DFT code, with a search for lower electronic states, 2 runs (96 to 112 atoms): 70 to 77 s each on 16 vCPUs (AMD EPYC).", "RPBE single point on a slab in our DFT code, with a search for lower electronic states, 2 runs (96 to 112 atoms): 52 to 173 s each on 16 vCPUs (AMD EPYC, Intel Xeon).", "searches for saddles and their ends with a learned potential, and not DFT (112 atoms): 20 s on one shared H100.", "rev-vdW-DF2 force constants of an adsorbate by finite differences in our DFT code, 3 runs (112 atoms): 1,347 to 1,986 s each on 16 vCPUs (AMD EPYC, Intel Xeon)."]}